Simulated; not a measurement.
{"material": "amorphous Ge₃₇Sb₂₄S₃₉", "nominal_atomic_percent": {"Ge": 37.0, "S": 39.0, "Sb": 24.0}, "how_its_cells_were_made": "A learned potential (a NEP) cooled 6 melts of about 100 atoms (starting temperature 1200 K) at 0.7 K/ps, under 0.3 GPa, and another, PET-MAD, annealed them. VASP, in r²SCAN+rVV10 without spin, then relaxed each glass's atoms and volume at 0 K. The melts were cooled under a load, which was chosen to bring six trial glasses near their measured densities. So fast a quench leaves more disorder than a real glass has, and the composition may really crystallise or unmix.", "cell": "Number 6 of 6. One cell's values scatter about the glass's.", "atoms_in_the_cell": {"Ge": 37, "S": 39, "Sb": 24}, "structure": {"method": "A learned potential's quench, last relaxed in r²SCAN+rVV10 by our DFT code.", "cubic_cell_side_angstrom": 13.763, "positions_angstrom": {"Ge": [[1.34, 8.11, 9.82], [4.89, 0.26, 9.46], [0.2, 13.34, 6.7], [10.3, 4.8, 6.56], [9.71, 3.08, 9.62], [7.57, 9.28, 10.17], [4.65, 1.77, 12.66], [12.76, 9.06, 9.49], [4.56, 8.44, 13.33], [2.3, 2.42, 12.76], [6.83, 0.82, 1.23], [6.44, 12.42, 6.18], [9.92, 8.87, 9.21], [2.54, 4.89, 10.55], [9.96, 6.37, 8.52], [10.69, 10.4, 7.2], [12.03, 12.33, 8.07], [2.12, 11.09, 0.33], [12.85, 13.27, 2.37], [12.55, 9.4, 1.19], [3.19, 5.46, 8.24], [4.48, 13.2, 11.75], [7.45, 10.33, 5.01], [12.47, 0.81, 10.66], [13.29, 3.3, 1.03], [5.64, 10.43, 0.66], [9.78, 4.3, 4.19], [13.14, 0.87, 0.39], [7.95, 2.67, 3.72], [0.12, 0.58, 4.33], [6.08, 3.51, 11.42], [0.29, 11.19, 2.01], [6.4, 9.45, 2.87], [6.46, 11.94, 12.6], [7.22, 0.55, 8.67], [3.25, 0.31, 7.59], [7.78, 0.22, 4.64]], "S": [[1.19, 1.31, 7.83], [11.53, 2.99, 10.82], [5.93, 3.62, 3.6], [3.9, 5.9, 4.91], [1.67, 3.92, 0.54], [7.76, 13.66, 13.23], [4.34, 9.19, 3.79], [8.3, 1.49, 10.42], [11.1, 2.54, 3.74], [8.15, 11.18, 11.31], [13.29, 11.33, 9.68], [10.8, 13.7, 9.28], [9.71, 5.23, 0.2], [8.39, 2.36, 1.54], [4.8, 1.66, 1.14], [1.87, 7.23, 7.75], [8.13, 12.46, 7.79], [4.35, 5.13, 11.76], [1.38, 0.44, 13.27], [10.0, 2.71, 7.41], [1.1, 6.42, 11.3], [6.94, 7.71, 11.76], [5.27, 6.38, 8.39], [10.53, 8.16, 11.85], [4.93, 2.7, 9.46], [13.22, 9.85, 12.81], [12.86, 9.38, 7.08], [7.25, 8.47, 6.33], [11.5, 0.05, 12.84], [2.34, 8.79, 0.42], [1.48, 2.94, 10.74], [10.45, 7.69, 5.09], [1.2, 10.6, 3.96], [6.81, 13.04, 2.83], [8.76, 5.09, 9.96], [9.95, 13.1, 4.46], [2.25, 0.46, 3.65], [12.17, 6.02, 9.03], [4.0, 11.87, 1.31]], "Sb": [[3.22, 12.02, 4.32], [2.73, 3.99, 6.02], [8.81, 7.64, 13.46], [6.53, 2.86, 7.5], [12.94, 5.11, 6.89], [12.13, 5.36, 13.34], [4.58, 1.72, 5.72], [5.4, 10.44, 9.05], [2.3, 11.67, 7.07], [10.25, 13.2, 1.88], [2.82, 7.62, 2.69], [6.38, 5.64, 4.96], [3.62, 9.22, 10.88], [10.11, 10.44, 4.56], [13.42, 3.26, 3.77], [10.99, 10.75, 12.16], [10.02, 10.4, 1.18], [10.17, 6.56, 2.69], [6.95, 6.89, 2.42], [2.28, 11.71, 11.49], [4.62, 6.1, 1.02], [12.89, 7.59, 5.3], [4.83, 8.43, 7.05], [13.01, 6.8, 1.97]]}}, "density": {"method": "The volume that VASP's r²SCAN+rVV10 gave after the learned potential's quench.", "known_error": "It was about 4% under the measured density in 32 chalcogenide glasses and films.", "g_per_cm3": 4.37}, "thermal_conductivity": {"method": "Calculated by the harmonic theory of Allen and Feldman, in r²SCAN+rVV10 without spin, by our plane-wave PAW DFT code. That relaxed the cell's atoms again at its volume, to 0.003 eV/Å, and found its force constants by perturbation theory, at 300 eV and Γ. They were interpolated to 4×4×4 wavevectors. The long-ranged forces of the Born charges are left out in this cell, where the filled and empty levels at that k-point, which may be a defect's, lie within 0.5 eV, and the levels there are smeared by 0.05 eV. A mode's diffusivity sums its couplings to the others by the heat flux, and we gave that sum's delta function a Gaussian's standard deviation of 0.5 meV, which is four spacings of the lower half of the modes. The modes have Bose–Einstein statistics, and the structure is frozen at every temperature. Anharmonicity, the long free paths of sound waves, any electrons' heat and a film's interfaces are left out.", "known_error": "It usually reads low, and it failed its check on changes. For about 35 chalcogenide glasses and films at room temperature, it gave a median of about 0.75 of the measured value, and 0.6 to 1.15 for eight in ten. Most bulk selenides read about 0.7, as did Ge₂Sb₂Te₅, the best-measured film, while one laboratory's films and two Te-rich glasses mostly read high. It followed the changes among bulk Ge–Ga–Se glasses, but among like tellurides it did worse than assuming none. Other temperatures are unchecked, and many such glasses soften or crystallise below 600 K.", "at_300_k_w_per_m_k": 0.208, "along_x_y_and_z_at_300_k_w_per_m_k": [0.194, 0.211, 0.217], "by_temperature_w_per_m_k": {"100 K": 0.18, "150 K": 0.195, "200 K": 0.202, "250 K": 0.206, "300 K": 0.208, "400 K": 0.21, "500 K": 0.211, "600 K": 0.211}}, "run_times": ["r²SCAN+rVV10 relaxation, perturbation theory and Allen–Feldman sums in our DFT code (100 atoms): 582 s on 16 vCPUs (AMD EPYC)."]}